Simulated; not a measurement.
{"formula": "ZrOS", "space_group": "P2_13", "property": "band gap under pressure", "method": {"name": "r²SCAN, from cells of slightly less and more volume with the shape and atoms relaxed, at 0 K", "program": "dft", "known_error": "In our tests of r²SCAN on nine mostly stiff crystals without moments, the gap's dE/d ln V was on average 1.0 eV from the measured one and its dE/dP 7 meV per GPa, though a soft crystal's error per GPa can be many times that."}, "notes": ["The remaining notes are on the crystal's structure and ground state.", "The gap in r²SCAN is typically 20 to 30% too narrow, by our tests."], "caution": "Some of these results are doubtful; see the notes after them.", "structure": {"cell": {"a": 5.723}, "sites": [["Zr", "4a", 0.3212, 0.3212, 0.3212], ["O", "4a", 0.905, 0.905, 0.905], ["S", "4a", 0.5821, 0.5821, 0.5821]], "relaxed_in": "r²SCAN", "starting_structure": "a measured one from the Crystallography Open Database"}, "values": {"gap_slope_with_pressure_meV_per_GPa": -5.3, "gap_slope_with_log_volume_eV": 0.76, "least_direct_gap_slope_with_log_volume_eV": -0.31, "hydrostatic_bulk_modulus_GPa": 143}, "ground_state": {"method": "r²SCAN", "program": "dft", "energy_above_hull_meV_per_atom": 0, "band_gap_eV": 2.84, "magnetic_order": "none"}, "notes_on_the_results": {"notes": ["With 2% less and more volume (steps of 0.02 in ln V), and the shape and atoms relaxed, the pressure changes by +2.99 and −2.72 GPa, which is a bulk modulus of 143 GPa.", "The r²SCAN gap changes by −15 meV when squeezed and by +15 meV when stretched, so dE/d ln V is 0.76 eV and dE/dP is −5.3 meV per GPa.", "The least direct gap changes by +6 meV when squeezed and by −7 meV when stretched, so its dE/d ln V is −0.31 eV and its dE/dP is 2.2 meV per GPa.", "A slope of under 1 eV in the volume is within the method's error, so even its sign is unsure.", "The remaining notes are on the crystal's structure and ground state.", "An estimate puts this formula's other structure higher. It rests on a stored DFT result in the DFT code's r²SCAN+rVV10, shifted by a fit to the scale of the DFT code's r²SCAN. Only the shift depends on a structure that a learned potential relaxed."]}, "run_times": {"this_property": ["r²SCAN relaxation in a fixed cell, 3 runs (12 atoms, 250 k-points): from 4 s (1 step) to 47 s (5 steps) on 16 vCPUs, summing to 76 s.", "r²SCAN single point with band energies, 3 runs (12 atoms, 54 k-points, bands at 32 k-points): 7 to 8 s each on 4 vCPUs (AMD EPYC), summing to 23 s.", "Together these used 22 vCPU-minutes."]}}